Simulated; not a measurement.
{"property": "XPS core-level shifts at a defect", "host": "wurtzite GaN", "formula": "GaN", "space_group": "P6_3mc", "defect": "Re on a site of Ga", "symbol": "Re_Ga(0)", "charge": 0, "series": ["Core-level shifts of the host's atoms around a guest on a site of Ga in wurtzite GaN"], "method": "Every value is calculated by DFT, and not measured, in the plane-wave PAW program VASP 6.6.1. The cell has 156 sites, on a lattice from r²SCAN in our DFT code, with one mean-value k-point, a cutoff of 410 eV, a finer grid for the density than usual and the PAW files Ga_d_GW, N and Re_pv. The start is the lowest state of this charge in an earlier search of many sites, shapes and spins, in r²SCAN and HSE06. Its relaxation is in the meta-GGA r²SCAN, as a closed shell. That state's bonds, charges and core levels are used to choose at most three atoms, within 5.5 Å of the defect. On that structure, r²SCAN, the screened hybrid HSE06 and the GGA PBEsol give each one's binding energy as the difference of two total energies (ΔSCF), without and with a whole core hole. Its electron leaves the cell, the valence electrons relax, and the atoms and the other core electrons are held. The hole has no spin, and there is no spin–orbit coupling. Such an energy holds a constant of the PAW file, so only its shift is given, from a reference in the same supercell. Our own code aligns each cell with the perfect one by its far atoms' core levels, and takes out the potential of a charged defect's images, as Kumagai and Oba's point charges (Phys. Rev. B 89, 195205) in the crystal's calculated static permittivity. Bader charges are from critic2, with the smooth valence density summed in the whole density's basins, so they can differ from all-electron ones. The warm-ups start from neutral atoms' density, which in a charged cell draws a harmless warning from VASP's mixer (BRMIX).", "definitions": "A positive shift is to a higher binding energy. It's that between two peaks of one sample, with one Fermi level, in the limit of few defects. A defect that moves the Fermi level also moves all the peaks together, which isn't counted. A charged defect's own potential is counted, with no screening by free carriers or by a nearby defect of the other sign. The initial-state part is from the Kohn–Sham core level in the ground state, and the screening part is the rest, which is negative where the electrons screen the hole better than at the reference. The final state is the one that an SCF with a closed shell reached, and there are no satellites, widths or intensities. Few atoms lie beside a dilute defect, so a shift doesn't show that its peak could be seen. A small v is a vacancy.", "lab_check": "This method missed its lab check, whose mark was a mean miss of 25%. On 36 shifts of a host's atom with one or two known bonds changed, r²SCAN's mean miss was 0.63 eV, or 56% of the measured shifts' mean size (59% in HSE06 and 52% in PBEsol). Of the 34 that were measured at 0.3 eV or more, it gave 33 the right sign and 1 almost no shift, but it gave the smaller shift of Si–H in silicon the wrong sign. All are lines of O, C, Si, Ge or As, so no metal's line was checked, and none was measured at a lone defect in a bulk crystal. They are of the same bond at a surface, at an interface or in a film, where its strain, screening and charge differ. Our shift was too large in 13 of the 14 where our defect was charged (mostly O–H), and too small in 15 of the 22 where it was neutral. On 6 shifts between two forms of a guest, mostly in heavily doped or implanted samples, r²SCAN's mean miss was 2.55 eV (89%), with every sign right. Most of that miss is from two shifts in SiO₂ between forms of opposite charge, which it made about 2.5 times too large.", "known_error": "In our tests in r²SCAN, a cell about twice as large moved 35 shifts at 16 charged defects by a mean 0.02 eV (1.5% of their mean size) and at most 0.08, and 12 shifts at 6 neutral ones by a mean 0.04 eV (6%) and at most 0.15, at a deep defect in silicon. A cutoff of 600 eV with harder PAW files for the light elements moved 20 shifts by a mean 0.01 eV (0.7%). Like atoms' core levels in the perfect cells differ by up to 0.04 eV, and mostly by under 0.01, so a shift of under 0.1 eV means little. Searching 47 defects again, with three times the random moves, found a state that was over 0.1 eV lower at 5 of their 154 stable charges (3%), all in oxides.", "notes": ["Re's own line isn't given, as this defect is the reference for Re's other forms in this crystal."], "lines": [{"line": "N 1s", "atom": "N2", "which": "the N whose bonds the defect changes most, or one of several such, which is on or near a site of its own, 2.0 Å from the nearest part of the defect", "neighbours_in_r²SCAN": "3 Ga at 1.94 to 1.95 Å and 1 Re at 2.00 Å", "Bader_charge_in_r²SCAN_e": -1.52, "against": "the line of N in the perfect crystal", "shift_eV": {"r²SCAN": 0.04, "HSE06": 0.0, "PBEsol": 0.1}, "agreement_between_methods": "The three methods agree that it's within 0.1 eV of zero. They span 0.10 eV.", "parts_in_r²SCAN_eV": {"initial_state": 0.2, "screening": -0.16}, "alignment_and_images_included_in_r²SCAN_eV": 0.0, "reference_sites_in_r²SCAN": [{"neighbours": "4 Ga at 1.95 Å", "Bader_charge_e": -1.61}]}, {"line": "Ga 2p", "atom": "Ga18", "which": "of the Ga at and around the defect, the one with the largest initial-state shift, which is on or near a site of its own, 5.0 Å from the nearest part of the defect", "neighbours_in_r²SCAN": "4 N at 1.95 to 1.99 Å", "Bader_charge_in_r²SCAN_e": 1.61, "against": "the line of Ga in the perfect crystal", "note": "With the hole the lowest empty level lies only 0.08 eV in PBEsol above the highest filled one, at this k-point. So some charge may have fallen towards that hole, or another final state may lie close by, and this shift is less sure.", "shift_eV": {"r²SCAN": 0.12, "HSE06": 0.13, "PBEsol": 0.11}, "agreement_between_methods": "The three methods agree on the sign. They span 0.02 eV, or 17% of their mean size.", "parts_in_r²SCAN_eV": {"initial_state": 0.14, "screening": -0.02}, "alignment_and_images_included_in_r²SCAN_eV": 0.0, "reference_sites_in_r²SCAN": [{"neighbours": "4 N at 1.95 Å", "Bader_charge_e": 1.61}]}], "structure_in_r²SCAN": {"shape": "One Re lies on a 4-fold site of Ga, with 4 N at 2.00 to 2.11 Å.", "largest_force_eV_per_Å": 0.03, "triplet_above_the_closed_shell_at_this_structure_and_k_point_eV": 0.58, "nearest_and_most_shifted_atoms": {"columns": "atom, x, y and z (Å from the defect's middle), Bader charge (e), and initial-state shift (eV; Ga 2p and N 1s) from its own site in the perfect crystal, or for one of the defect's own atoms from its reference", "rows": ["Re1 0.000 0.000 0.000 +1.30 –", "N2 0.000 -1.949 -0.467 -1.52 +0.20", "N3 -1.690 0.973 -0.467 -1.52 +0.20", "N4 1.692 0.972 -0.466 -1.52 +0.19", "N5 0.000 -0.001 2.114 -1.52 +0.14", "N6 0.001 0.000 -2.966 -1.61 +0.23", "Ga7 1.632 0.939 -2.409 +1.61 -0.01", "Ga8 -1.630 0.940 -2.411 +1.61 -0.01", "Ga9 0.001 -1.883 -2.412 +1.61 -0.01", "Ga10 1.615 2.790 0.218 +1.60 +0.01", "Ga11 -1.613 2.791 0.217 +1.60 +0.02", "Ga12 -1.614 -2.792 0.217 +1.60 +0.01", "Ga13 1.612 -2.794 0.216 +1.60 +0.02", "Ga14 -3.226 0.000 0.217 +1.60 +0.01", "Ga15 3.227 -0.002 0.218 +1.60 +0.01", "Ga16 -1.581 0.911 2.773 +1.61 -0.08", "Ga17 1.581 0.910 2.776 +1.61 -0.08", "Ga18 0.000 0.000 -4.958 +1.61 +0.14"]}, "primitive_cell_Å": ["3.1839 0.0000 0.0000", "-1.5920 2.7574 0.0000", "0.0000 0.0000 5.1846"], "supercell_matrix": [[3, -1, 1], [-2, -3, 2], [1, -2, -2]], "nearest_image_Å": 12.6}, "run_times": ["r²SCAN relaxation in VASP, with core levels and a triplet's single point (156 atoms): 1,378 s on 16 vCPUs (AMD EPYC).", "r²SCAN relaxation of the perfect cell in VASP, with core levels (156 atoms): 701 s on 16 vCPUs (AMD EPYC).", "r²SCAN single point in VASP, and its Bader charges in critic2, 2 runs (156 atoms): 605 to 644 s each on 16 vCPUs (AMD EPYC).", "r²SCAN single points without a core hole and with each, in VASP, from a semilocal warm-up, 3 runs (156 atoms): 970 to 1,159 s each on 16 vCPUs (AMD EPYC, Intel Xeon).", "HSE06 single point without a core hole, in VASP, from a semilocal warm-up, 2 runs (156 atoms): 2,956 to 3,015 s each on 16 vCPUs (AMD EPYC, Intel Xeon).", "HSE06 single point with a core hole, in VASP, from a semilocal warm-up, 4 runs (156 atoms): 1,786 to 3,863 s each on 16 vCPUs (AMD EPYC, Intel Xeon).", "PBEsol single points without a core hole and with each, in VASP, from a semilocal warm-up, 3 runs (156 atoms): 486 to 1,274 s each on 16 vCPUs (AMD EPYC).", "PBEsol single point without a core hole, in VASP, from a semilocal warm-up (156 atoms): 181 s on 16 vCPUs (Intel Xeon)."]}